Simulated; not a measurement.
{"what": "Decomposition of TiI3 in the gas", "formula": "TiI3", "about": "The first step by which one uncharged molecule falls into two, in the gas, which competes with atomic layer deposition. Routes of several steps, chains of radicals, reactions between molecules and those on surfaces weren't searched, and any of them can be far faster. The molecule is a precursor, a co-reactant or a possible by-product of a cycle that deposits a conductor, and may never have been made. Formulas show which atoms are joined, and no multiple bonds.", "method": {"program": "The DFT code, in Gaussian basis sets, with all electrons and scalar relativity (X2C), but for the values that are marked as in plane waves.", "search": "The learned potential OrbMol-v2 searched each species' shapes, conformers and spins. It also ranked the breaking of every bond outside a ring, and the usual eliminations, in which an atom or group moves through a ring of up to six to another that then leaves. It sought the saddles of up to six with low products. DFT followed the loss of each ligand from a metal, and what the potential found likeliest of the rest. Retro-ene steps, those that break two bonds of a ring, and most within one alkyl group weren't searched.", "structures": "The lowest few forms of each low spin, and the saddles, were relaxed in PBE0-D3(BJ), which also gave the harmonic vibrations. That used x2c-TZVPPall on C and H, and the energies' basis on other atoms.", "energies": "Single points on those structures, each with a search for lower electronic states, in x2c-TZVPPall (quadruple zeta from K on) with added diffuse functions, and with no counterpoise correction. Open shells are unrestricted, and so is a singlet where that lowers it. Each species has the spin that is lowest in ωB97M-V, which is the main method, and a saddle has the molecule's. ωB97M(2) is a double hybrid, which can fail badly for a partly filled d shell.", "CCSD(T)": "On restricted Hartree–Fock orbitals, in x2c-TZVPPall, plus MP2's change on going to x2c-QZVPPall with added diffuse functions. Hf to Hg instead have cc-pwCVTZ-PP and cc-pwCVQZ-PP, with core potentials. The valence is correlated, with any shells just under it. It isn't extrapolated to a complete basis.", "plane_waves": "Four functionals that are used on metals' surfaces are shown for comparison, and enter no rate. They are PAW single points on the same structures and spins, with 10 Å or more between periodic images, and cutoffs centred on 510 or 570 eV. RPBE has no dispersion, and optB88-vdW is close kin to rev-vdW-DF2, so their agreement shows little.", "thermal_terms": "An ideal gas of rigid rotors with unscaled harmonic vibrations, in one conformer. The entropy of modes under about 100 cm⁻¹ is damped by Grimme's formula. All the methods share these terms, and the spin–orbit shift.", "charges_and_bond_orders": "Intrinsic charges come from the DFT code's own form of intrinsic atomic orbitals, and bond orders are Wiberg–Mayer indices in similar orbitals.", "rates": "A channel with a saddle has transition-state theory's rate, with no tunnelling. One without is a rough ceiling, as no path was calculated: the equilibrium constant, times the rate at which its products would rejoin at every collision of hard spheres 5 Å across. That ceiling and kT/h cap every channel. A barrier to rejoining, a change of spin or the need to line up can make the real rate lower by powers of ten. Each is then slowed to 100 Pa of N2 by Lindemann and Hinshelwood's formula, with strong collisions and harmonic states. They're forward rates alone, and an error of 10 kJ/mol changes one 8-fold at 300 °C. The shared entropies' error can be tenfold too, and isn't in the spread."}, "check_against_measurements": "On 30 measured transition metals' bond enthalpies (nearly all to F, Cl or methyl, and none of them to Zr or Hf), ωB97M-V is off by a mean of 18 kJ/mol (4.8%), and passes the marks that were set beforehand. Those had too few cases like this molecule's fastest channel to check it. Against 5 measured rates of silanes' and aluminium alkyls' eliminations at high pressure, the rates were off by a mean factor of 18.1 in ωB97M-V, 19.8 in PBE0-D3(BJ) and 86.0 in r²SCAN-D4. As free-energy barriers, in ωB97M-V, 8 differences between them of over 0.2 eV (0.68 on average) were 29% off, and 100% had the right sign. So ωB97M-V missed our pass mark (tenfold, with differences under 50% off and 85% right in sign). No transition metal's rate was checked, nor the slowing at low pressure.", "searched": {"starts_of_the_molecule": 20, "channels_ranked_by_the_learned_potential": 2, "saddles_sought": 0, "saddles_that_it_found": 0}, "doubts": ["Some of these results are doubtful; see the notes after them."], "channels": [{"reaction": "TiI3 → TiI2 + I", "how": "a ligand leaves the metal", "products_less_the_molecule": {"enthalpy_at_298_K_kJ_per_mol": {"ωB97M-V": 249.5, "PBE0-D3(BJ)": 279.2, "r²SCAN-D4": 298.9, "ωB97M(2)": 285.0, "CCSD(T)": 288.6}, "agreement": "They agree on its sign, and span 49 kJ/mol, or 20% of ωB97M-V's.", "the_same_in_plane_waves": {"rev-vdW-DF2": 317.2, "r²SCAN+rVV10": 301.1, "optB88-vdW": 314.2, "RPBE": 286.1}, "spin–orbit_shift_within_those_kJ_per_mol (self-consistent two-component PBE0's)": -30.4, "PBE0-D3(BJ)_entropy_at_298_K_and_1_bar_J_per_mol_K": 130}, "ceiling_on_the_forward_rate_at_300_°C": {"log10_per_s_in_100_Pa_of_N2": {"ωB97M-V": -9.6, "PBE0-D3(BJ)": -12.0, "r²SCAN-D4": -13.7, "ωB97M(2)": -12.5, "CCSD(T)": -12.8}, "in_ωB97M-V": {"at_high_pressure": {"log10_per_s": -6.3, "Arrhenius_energy_kJ_per_mol": 249, "log10_of_the_prefactor_per_s": 16.5}, "log10_of_the_share_of_10_Pa_of_this_reactant_that_this_step_alone_would_split_at_equilibrium": -5.9}}}], "these_channels_together": {"conditions": "10 Pa of the vapour in 100 Pa of N2. In ωB97M-V at 300 °C the fastest is TiI3 → TiI2 + I, which has only a ceiling. It's for single molecules, with no oligomer counted.", "fastest_of_them_at_300_°C": "the same in every method", "log10_of_the_ceiling_on_the_forward_rate_per_s": {"100 °C": {"ωB97M-V": -20.8, "PBE0-D3(BJ)": -24.8, "r²SCAN-D4": -27.4, "ωB97M(2)": -25.5, "CCSD(T)": -26.0}, "200 °C": {"ωB97M-V": -14.0, "PBE0-D3(BJ)": -17.0, "r²SCAN-D4": -19.0, "ωB97M(2)": -17.6, "CCSD(T)": -18.0}, "300 °C": {"ωB97M-V": -9.6, "PBE0-D3(BJ)": -12.0, "r²SCAN-D4": -13.7, "ωB97M(2)": -12.5, "CCSD(T)": -12.8}, "400 °C": {"ωB97M-V": -6.5, "PBE0-D3(BJ)": -8.6, "r²SCAN-D4": -10.0, "ωB97M(2)": -9.0, "CCSD(T)": -9.3}}, "spread_across_methods_in_powers_of_ten": {"100 °C": 6.5, "200 °C": 5.1, "300 °C": 4.1, "400 °C": 3.4}, "°C_at_which_the_ceiling_on_the_forward_rate_reaches_0.01_per_s": {"ωB97M-V": 650, "PBE0-D3(BJ)": 760, "r²SCAN-D4": "over 800", "ωB97M(2)": 780, "CCSD(T)": 795}, "°C_at_which_TiI3 → TiI2 + I_alone_would_split_1%_of_10_Pa_of_its_reactant_at_equilibrium": {"ωB97M-V": 595, "PBE0-D3(BJ)": 700, "r²SCAN-D4": 765, "ωB97M(2)": 720, "CCSD(T)": 730}}, "species": [{"species": "TiI3", "spin_in_ωB97M-V": "doublet", "spins_relaxed_in_DFT": ["doublet"], "in_PBE0-D3(BJ)": {"ligands": [{"ligand": "I", "count": 3, "distances_Å": {"Ti–I": [2.551]}, "summed_bond_order": 1.07, "intrinsic_charge_e": -0.32}], "centre's_charge_e": {"intrinsic": 0.97, "Bader": 1.57}, "dipole_moment_D": 0.0, "highest_filled_level_eV": -7.61, "orbital_gap_eV": 4.33, "zero_point_energy_kJ_per_mol": 5.9, "entropy_at_298_K_J_per_mol_K": 382, "atoms_Å": "Ti 0.000 0.000 0.000; I 0.589 -0.789 2.354; I -2.365 -0.323 -0.899; I 1.776 1.116 -1.453"}}, {"species": "TiI2", "spin_in_ωB97M-V": "triplet", "spins_relaxed_in_DFT": ["singlet", "triplet"], "other_low_spins'_electronic_energies_over_it_kJ_per_mol": {"broken-symmetry singlet": {"ωB97M-V": 36.0, "PBE0-D3(BJ)": 40.3, "r²SCAN-D4": 46.2, "ωB97M(2)": 39.2}}, "in_PBE0-D3(BJ)": {"ligands": [{"ligand": "I", "count": 2, "distances_Å": {"Ti–I": [2.597]}, "summed_bond_order": 0.87, "intrinsic_charge_e": -0.47}], "centre's_charge_e": {"intrinsic": 0.94, "Bader": 1.29}, "atoms_Å": "Ti 0.000 0.000 0.000; I -1.399 -0.800 2.036; I 1.402 0.792 -2.037"}}, {"species": "I", "spin_in_ωB97M-V": "doublet"}], "relaxed_again_in_plane_waves": {"method": "From the same search, relaxed in rev-vdW-DF2 with the spin held, and with vibrations by finite differences. Its entropy is harmonic, at 1 bar, with softer modes raised to 50 cm⁻¹.", "species": [{"species": "TiI3", "in_rev-vdW-DF2": {"spin": "doublet", "entropy_at_298_K_J_per_mol_K": 397, "wavenumbers_cm⁻¹_(imaginary_as_negative)": "44 44 53 151 330 330"}}]}, "notes_on_the_results": {"doubts": ["ωB97M-V's energy of TiI3 → TiI2 + I is 39 kJ/mol below CCSD(T)'s 319 (both electronic), so the main value is unsure."]}, "run_times": ["search over shapes, conformers and spins, with the learned potential OrbMol-v2, 2 runs (3 to 4 atoms): 12 to 13 s each on 4 vCPUs (AMD EPYC, Intel Xeon).", "rev-vdW-DF2 relaxations and vibrations in plane waves, in the DFT code (4 atoms): 1,314 s on 8 vCPUs (AMD EPYC).", "single points in four functionals in plane waves, in the DFT code, 4 runs (1 to 4 atoms): 129 to 297 s each on 8 vCPUs (AMD EPYC).", "PBE0-D3(BJ) relaxations and vibrations, in the DFT code, 3 runs (1 to 4 atoms): 8 to 2,903 s each on 4 vCPUs (AMD EPYC).", "single points in four functionals, with PBE0's charges and bond orders, in the DFT code, 4 runs (1 to 4 atoms): 8 to 1,022 s each on 4 vCPUs (AMD EPYC).", "survey of the ways to fall apart, with the learned potential OrbMol-v2 (4 atoms): 24 s on 4 vCPUs (AMD EPYC).", "PBE0 single points without and with spin–orbit coupling, in the DFT code, 3 runs (1 to 4 atoms): 5 to 105 s each on 4 vCPUs (AMD EPYC).", "CCSD(T) in a triple-zeta basis, and MP2 in a quadruple-zeta one, in the DFT code (4 atoms): 549 s on 16 vCPUs (AMD EPYC).", "CCSD(T) in a triple-zeta basis, and MP2 in a quadruple-zeta one, in the DFT code (3 atoms): 285 s on 8 vCPUs (AMD EPYC).", "CCSD(T) in a triple-zeta basis, and MP2 in a quadruple-zeta one, in the DFT code (1 atoms): 5 s on 4 vCPUs (AMD EPYC)."]}